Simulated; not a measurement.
{"material": "amorphous N₅₀Si₄₀H₁₀ at 2.869 g/cm³", "nominal_atomic_percent": {"H": 10.0, "N": 50.0, "Si": 40.0}, "how_its_cells_were_made": "Learned potentials (NEPs) cooled 6 melts of about 110 atoms (starting temperature 4000 K) at 8.8 to 35 K/ps, at the stated density. Of several coolings of each, the amorphous one of lowest energy was annealed by the learned potential PET-MAD. The amorphous ones were 3 from NEP89 and 3 from the NEP fitted to PBEsol. VASP, in r²SCAN+rVV10 without spin, then relaxed each glass's atoms at 0 K. Springs hindered gas molecules from forming while it was hot. The density is an input. So fast a quench leaves far more dangling bonds than a real film has, and the composition may really crystallise or unmix.", "cell": "Number 2 of 6. One cell's values scatter about the glass's.", "atoms_in_the_cell": {"H": 11, "N": 55, "Si": 44}, "structure": {"method": "A learned potential's quench, last relaxed in r²SCAN+rVV10 by our DFT code.", "cubic_cell_side_angstrom": 10.53, "positions_angstrom": {"H": [[6.56, 3.82, 0.8], [10.01, 9.62, 9.04], [2.67, 10.42, 8.19], [9.19, 3.2, 1.02], [10.27, 9.24, 2.53], [1.0, 10.3, 3.95], [9.91, 10.11, 0.69], [7.44, 6.04, 3.29], [8.68, 4.83, 0.63], [10.38, 0.51, 2.28], [1.68, 6.98, 8.86]], "N": [[4.54, 2.79, 9.96], [2.63, 7.94, 3.89], [0.37, 9.45, 8.57], [6.89, 1.4, 10.36], [4.46, 1.99, 7.01], [0.1, 6.92, 3.64], [4.92, 0.03, 9.17], [4.31, 5.51, 10.33], [0.11, 6.42, 9.22], [4.53, 9.85, 6.54], [6.25, 2.55, 3.23], [6.89, 8.29, 6.37], [3.82, 5.03, 7.51], [10.39, 4.42, 4.84], [5.31, 7.59, 8.6], [2.49, 3.58, 5.47], [9.27, 7.4, 1.05], [1.59, 6.1, 6.04], [4.4, 8.19, 0.37], [9.37, 2.15, 6.29], [9.71, 7.21, 6.41], [1.22, 2.28, 3.44], [9.32, 0.18, 0.12], [6.73, 6.48, 0.67], [7.46, 0.37, 4.77], [10.12, 2.76, 0.98], [7.01, 9.07, 10.42], [2.62, 7.38, 9.07], [5.49, 8.91, 3.97], [1.12, 1.48, 9.51], [7.31, 5.08, 2.95], [9.31, 9.71, 6.31], [6.43, 3.39, 8.21], [1.78, 8.75, 6.4], [6.37, 5.75, 6.87], [0.95, 3.75, 7.84], [2.28, 9.77, 0.27], [5.01, 4.78, 4.6], [3.78, 1.63, 4.02], [7.4, 0.06, 2.28], [7.1, 0.79, 7.53], [9.08, 2.37, 8.94], [2.22, 0.84, 5.73], [8.91, 4.7, 7.53], [8.94, 2.36, 3.48], [4.19, 3.82, 2.08], [7.54, 3.82, 5.39], [4.49, 6.65, 2.46], [4.45, 0.97, 1.44], [4.23, 7.22, 5.9], [8.26, 8.28, 3.92], [2.34, 5.32, 3.47], [1.6, 7.16, 1.19], [8.06, 7.12, 8.77], [2.05, 3.82, 0.11]], "Si": [[5.35, 0.53, 7.48], [3.14, 10.34, 1.84], [3.74, 3.98, 0.41], [4.64, 2.21, 2.7], [0.75, 4.27, 1.26], [4.44, 3.22, 8.26], [9.41, 6.25, 8.15], [7.63, 0.02, 0.54], [4.09, 8.35, 2.99], [2.66, 8.07, 0.13], [0.12, 6.39, 0.37], [2.8, 10.1, 6.57], [7.08, 9.56, 3.65], [4.0, 6.38, 8.85], [2.1, 0.79, 3.85], [0.06, 6.11, 5.2], [6.7, 7.2, 7.72], [7.5, 1.43, 3.39], [2.08, 4.58, 6.77], [4.86, 5.64, 6.09], [5.05, 6.66, 0.85], [0.16, 8.89, 6.97], [4.01, 5.15, 3.19], [5.32, 8.58, 5.67], [7.37, 2.04, 8.79], [3.37, 2.12, 5.62], [5.14, 1.28, 10.42], [7.29, 4.33, 7.04], [7.33, 4.98, 1.24], [7.86, 7.55, 10.5], [10.04, 1.65, 10.12], [1.41, 3.9, 3.98], [6.51, 4.06, 4.05], [8.34, 0.67, 6.26], [10.33, 1.93, 2.59], [1.99, 3.0, 9.06], [8.47, 8.34, 5.67], [9.84, 3.23, 7.62], [9.56, 7.97, 2.75], [9.12, 3.25, 4.96], [1.69, 6.84, 2.92], [1.59, 10.39, 9.37], [5.39, 8.95, 9.71], [2.55, 7.45, 5.55]]}}, "density": {"method": "It's an input.", "g_per_cm3": 2.87}, "pressure": {"method": "The static pressure at that density, in r²SCAN+rVV10 by our DFT code.", "known_error": "It was within 1.5 GPa of VASP's in 19 films. It depends on the quench, and isn't a prediction of a deposited film's stress.", "gpa": -3.2}, "thermal_conductivity": {"method": "Calculated by the harmonic theory of Allen and Feldman, in r²SCAN+rVV10 without spin, by our plane-wave PAW DFT code. That relaxed the cell's atoms again at its volume, to 0.003 eV/Å, and found its force constants by perturbation theory, at 500 eV and the k-point (¼, ¼, ¼). They were interpolated to 4×4×4 wavevectors, with the long-ranged forces of the Born charges. A mode's diffusivity sums its couplings to the others by the heat flux, and we gave that sum's delta function a Gaussian's standard deviation of 1.8 meV, which is four spacings of the lower half of the modes. The modes have Bose–Einstein statistics, and the structure is frozen at every temperature. Anharmonicity, the long free paths of sound waves, any electrons' heat and a film's interfaces are left out.", "known_error": "It failed its check, and can read far too low. For 17 films of silicon nitride, silicon and carbon at room temperature, it gave a median 0.7 of the measured value, and 0.4 to 1.0 for eight in ten. It told them apart no better than one constant does. Hydrogenated silicon came out at a third of the measured value, and a bulk diamond-like carbon at under a tenth. Three carbon films read 0.8 to 1.5 at room temperature, and 0.4 to 0.9 at 100 K.", "cautions": ["Some of these results are doubtful; see the notes after them."], "at_300_k_w_per_m_k": 1.39, "along_x_y_and_z_at_300_k_w_per_m_k": [1.41, 1.38, 1.38], "by_temperature_w_per_m_k": {"100 K": 0.501, "150 K": 0.822, "200 K": 1.07, "250 K": 1.25, "300 K": 1.39, "400 K": 1.57, "500 K": 1.68, "600 K": 1.75}, "notes_on_the_results": {"cautions": ["In this cell, halving or doubling the Gaussian changes the value at 100 K by 20%."]}}, "dielectric_response": {"method": "Perturbation theory in r²SCAN+rVV10 by our DFT code, on a shifted 2×2×2 mesh, with the ions' part from the harmonic modes at Γ. One soft mode can dominate that part in a cell.", "known_error": "These weren't checked against measurements, and defect levels in a quenched cell's gap can inflate them. In 16 cells the electronic constant was a median 7% above that of a method in VASP, and the static one 11%.", "electronic_dielectric_constant": 4.45, "static_dielectric_constant": 9.32, "mean_born_charges_e": {"H": -0.09, "N": -2.53, "Si": 3.18}}, "run_times": ["r²SCAN+rVV10 relaxation, perturbation theory with a field and Allen–Feldman sums in our DFT code (110 atoms): 464 s on 16 vCPUs (AMD EPYC)."]}